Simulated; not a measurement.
{"formula": "K2Ti(IO3)6", "space_group": "R-3", "property": "dielectric response", "method": {"name": "r²SCAN perturbation theory, at 0 K", "program": "dft", "known_error": "In our tests against measurements, in r²SCAN, electronic permittivities under 5, in transition metals' compounds, were typically 10% off (4 crystals), and static ones under 20 were 4% off (85, mostly measured at room temperature)."}, "notes": ["The indices and the reflectance, at normal incidence, hold well below the gap and above the vibrations, and the polarisability is by Clausius and Mossotti's relation. A single permittivity is a mean over directions, and the single index and the reflectance follow from the mean electronic permittivity. The principal indices are listed lowest first, and the birefringence is their spread.", "Tensors have x along a and y in the plane of a and b, and a Born tensor is that of the atom at its site's listed position, with a row for each direction of the field. An element's sites are numbered in the structure's order.", "The listed frequencies are harmonic, at Γ and transverse, with each degenerate set given once. Stability away from Γ wasn't calculated.", "The values leave out spin–orbit coupling.", "The remaining notes are on the crystal's structure and ground state.", "In a wide-gap oxide of Ti, V, Nb, Ta, Mo or W, the gap in r²SCAN is typically 0 to 15% below the measured edge of absorption, by our tests."], "caution": "Some of these results are doubtful; see the notes after them.", "structure": {"cell": {"a": 11.293, "c": 11.373}, "sites": [["K", "6c", 0, 0, 0.3243], ["Ti", "3a", 0, 0, 0], ["I", "18f", 0.0152, 0.4014, 0.7768], ["O", "18f", 0.0513, 0.5737, 0.3601], ["O", "18f", 0.0688, 0.5448, 0.1186], ["O", "18f", 0.0637, 0.1578, 0.1044]], "relaxed_in": "r²SCAN", "starting_structure": "a measured one from the Crystallography Open Database"}, "values": {"static_permittivity": 19.5, "electronic_permittivity": 4.18, "ionic_permittivity": 15.3, "refractive_index": 2.04, "principal_refractive_indices": [2.017, 2.057, 2.057], "birefringence": 0.04, "reflectance_below_the_gap": 0.118, "electronic_polarisability_Å3_per_formula_unit": 51.4, "static_permittivity_tensor": [[20.4, 0, 0], [0, 20.4, 0], [0, 0, 17.7]], "electronic_permittivity_tensor": [[4.23, 0, 0], [0, 4.23, 0], [0, 0, 4.07]], "born_charges_e": [{"site": "K", "mean": 1.3, "tensor": [[1.35, -0.02, 0], [0.02, 1.35, 0], [0, 0, 1.21]]}, {"site": "Ti", "mean": 6.78, "tensor": [[7.42, -0.89, 0], [0.89, 7.42, 0], [0, 0, 5.51]]}, {"site": "I", "mean": 4.46, "tensor": [[4.13, 1.56, -0.21], [1.05, 4.75, 0.22], [-0.14, -1.09, 4.5]]}, {"site": "O1", "mean": -1.71, "tensor": [[-1.07, 0.02, -0.38], [-0.13, -1.4, -0.54], [-0.67, 0.32, -2.66]]}, {"site": "O2", "mean": -1.92, "tensor": [[-2.08, 1.15, 0.7], [0.82, -2.11, -0.42], [0.94, -0.61, -1.58]]}, {"site": "O3", "mean": -2.39, "tensor": [[-1.4, 0.66, 0.28], [1.34, -4.19, -1.38], [0.45, -1.03, -1.58]]}], "infrared_active_frequencies_cm-1": [71, 81, 91, 110, 113, 122, 127, 143, 163, 196, 220, 239, 284, 301, 316, 329, 375, 388, 436, 450, 620, 646, 731, 745, 789, 798], "permittivity_that_each_adds": [3.09, 3.44, 0.26, 0.0, 1.13, 0.09, 0.53, 0.16, 1.94, 0.06, 0.03, 0.58, 0.07, 1.73, 0.17, 0.0, 0.05, 0.15, 0.33, 0.15, 0.92, 0.06, 0.31, 0.04, 0.02, 0.0], "other_optical_frequencies_cm-1": [54, 70, 89, 97, 109, 123, 127, 140, 162, 174, 195, 225, 258, 265, 316, 349, 355, 356, 421, 429, 637, 733, 750, 754, 818, 838], "highest_polar_longitudinal_frequency_cm-1": 830}, "ground_state": {"method": "r²SCAN", "program": "dft", "energy_above_hull_meV_per_atom": 0, "magnetic_order": "none"}, "notes_on_the_results": {"notes": ["The k-mesh may be coarse for the vibrations. It wasn't refined further, since a small error in their forces would change the static permittivity by under 4%.", "Of the 15.3 that the ions add to the mean permittivity, 3.44 comes from the vibration at 81 cm⁻¹ (kinetic energy 58% I, 23% O and 18% K), 3.09 from that at 71 cm⁻¹ (44% O, 30% K and 16% I) and 1.94 from that at 163 cm⁻¹ (74% O and 20% I). The polar vibrations' mean frequency, weighted by what each adds and taken over inverse squares, is 104 cm⁻¹.", "The lowest optical vibration's kinetic energy is 69% I and 31% O, and the highest one's 95% O.", "The structure's symmetry forbids piezoelectricity."]}, "run_times": {"this_property": ["r²SCAN DFPT Γ-point phonons, permittivity and Born charges with their ground state (27 atoms, 3×3×3 k-mesh, further k-points of its own for the field's response): 60 s on 16 vCPUs (AMD EPYC)."]}}